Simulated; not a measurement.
{"formula": "SrYCuTeS2", "space_group": "Cmcm", "property": "Seebeck coefficient against doping and temperature", "of": {"carriers": "electrons"}, "method": {"name": "Boltzmann equation at a constant relaxation time, on r²SCAN's bands with spin–orbit coupling and without rVV10", "program": "The DFT code and BoltzTraP2 26.3.1", "known_error": "In our tests on 18 doped crystals with gaps under 1 eV in r²SCAN, it missed 76 measured coefficients by 24 μV/K in the median, and nine in ten by under 100. Our checks add no k-points between the lines that a note describes, so a value can occasionally be off by several times what they show, above all where many bands cross near an edge, as in a supercell."}, "notes": ["Each mass is that of one parabolic band with as many electrons and the same conductivity or Seebeck coefficient. Those are of the electrons alone, and count the undoped crystal's own among them.", "The values without an axis are for grains of all orientations side by side.", "While one sign of carrier conducts, the coefficient depends on how the relaxation time changes with energy, and not on its length. The second set of values has scattering in proportion to the density of states, which in doped crystals missed measurements by more, nearly always falling short, and sometimes had the wrong sign.", "The highest power factor is sought among the dopings of 10¹⁷ to 10²¹ per cm³ that give the coefficient the carriers' own sign, and leave the Fermi level within 0.5 eV of the gap.", "Doping only moves the Fermi level in the static crystal's bands, which is crude at 10²¹ per cm³. Phonon drag and polarons are left out, and whether the crystal can be so doped or so heated isn't calculated.", "The remaining notes are on the crystal's structure and ground state.", "r²SCAN+rVV10 puts Cu's and Ag's filled d levels too high, so such a compound's gap is typically 0.6 to 1.1 eV too narrow, and can close."], "caution": "Some of these results are doubtful; see the notes after them.", "structure": {"cell": {"a": 4.014, "b": 13.889, "c": 10.936}, "sites": [["Sr", "4c", 0, 0.2136, 0.25], ["Y", "4a", 0, 0, 0], ["Cu", "4c", 0, 0.5209, 0.25], ["Te", "4c", 0, 0.9007, 0.25], ["S", "8f", 0, 0.3796, 0.5799]], "relaxed_in": "r²SCAN+rVV10", "starting_structure": "a calculated one from the Open Quantum Materials Database"}, "values": {"net_doping_per_cm3": [1e+18, 1e+19, 1e+20, 1e+21], "seebeck_coefficient_microvolt_per_K": {"300 K": [-487, -291, -115, -27], "600 K": [-573, -376, -187, -53], "900 K": [-485, -425, -234, -78]}, "seebeck_coefficient_with_scattering_by_density_of_states_microvolt_per_K": {"300 K": [-450, -255, -85, -20], "600 K": [-529, -332, -145, -36], "900 K": [-475, -378, -188, -49]}, "seebeck_coefficient_by_axis_microvolt_per_K": {"a": {"300 K": [-485, -289, -115, -30], "600 K": [-574, -377, -190, -58], "900 K": [-466, -430, -240, -83]}, "b": {"300 K": [-501, -304, -119, -8], "600 K": [-571, -372, -177, -22], "900 K": [-597, -408, -210, -40]}, "c": {"300 K": [-484, -288, -113, -25], "600 K": [-569, -372, -183, -49], "900 K": [-493, -421, -229, -71]}}, "conductivity_over_relaxation_time_1e18_per_ohm_m_s": {"300 K": [0.039, 0.39, 3.8, 32], "600 K": [0.038, 0.38, 3.7, 32], "900 K": [0.044, 0.36, 3.6, 31]}, "conductivity_over_relaxation_time_by_axis_1e18_per_ohm_m_s": {"a": {"300 K": [0.077, 0.77, 7.5, 70], "600 K": [0.075, 0.75, 7.4, 69], "900 K": [0.09, 0.73, 7.3, 68]}, "b": {"300 K": [0.013, 0.13, 1.4, 7.1], "600 K": [0.013, 0.13, 1.3, 7.0], "900 K": [0.013, 0.12, 1.2, 6.7]}, "c": {"300 K": [0.027, 0.27, 2.6, 20], "600 K": [0.025, 0.25, 2.5, 20], "900 K": [0.029, 0.24, 2.3, 19]}}, "undoped_seebeck_coefficient_microvolt_per_K": {"600 K": 115, "900 K": 58}, "undoped_seebeck_coefficient_with_scattering_by_density_of_states_microvolt_per_K": {"600 K": -82, "900 K": -39}, "undoped_seebeck_coefficient_by_axis_microvolt_per_K": {"a": {"600 K": 207, "900 K": 120}, "b": {"600 K": -973, "900 K": -692}, "c": {"600 K": 63, "900 K": 21}}, "undoped_conductivity_over_relaxation_time_1e18_per_ohm_m_s": {"600 K": 0.00069, "900 K": 0.025}, "undoped_conductivity_over_relaxation_time_by_axis_1e18_per_ohm_m_s": {"a": {"600 K": 0.0015, "900 K": 0.056}, "b": {"600 K": 0.00011, "900 K": 0.0039}, "c": {"600 K": 0.00044, "900 K": 0.016}}, "undoped_carriers_of_each_sign_per_cm3": {"600 K": 8100000000000000.0, "900 K": 3.2e+17}, "fermi_level_above_the_conduction_band_bottom_eV": {"300 K": [-0.08, -0.02, 0.07, 0.36], "600 K": [-0.22, -0.1, 0.05, 0.35], "900 K": [-0.37, -0.2, 0.0, 0.34]}, "conductivity_mass_in_electron_masses": {"300 K": [0.72, 0.72, 0.73, 0.87], "600 K": [0.74, 0.74, 0.76, 0.88], "900 K": [0.77, 0.77, 0.79, 0.9]}, "seebeck_mass_in_electron_masses": {"300 K": [0.95, 0.94, 0.92, 0.91], "600 K": [0.93, 0.93, 0.92, 0.9], "900 K": [0.92, 0.92, 0.92, 0.9]}, "highest_power_factor_over_relaxation_time_1e10_W_per_m_K2_s": {"300 K": 5.2, "600 K": 14, "900 K": 24}, "doping_at_that_power_factor_per_cm3": {"300 K": 7e+19, "600 K": 2e+20, "900 K": 3e+20}, "seebeck_coefficient_at_that_power_factor_microvolt_per_K": {"300 K": -137, "600 K": -138, "900 K": -145}, "gap_of_these_bands_eV": 0.97}, "ground_state": {"method": "r²SCAN+rVV10", "program": "dft", "energy_above_hull_meV_per_atom": 67, "magnetic_order": "none"}, "notes_on_the_results": {"notes": ["The undoped crystal's own electrons and holes change the coefficient by 10 μV/K or more up to 10¹⁸ per cm³ at 900 K, and the second set's often at heavier doping and lower temperature too. Those values hang on the gap, and on giving electrons and holes the same relaxation time. r²SCAN usually makes a gap too narrow. HSE06 gives these bands a gap of 1.42 eV.", "The bands have a gap of 0.97 eV, against a gap of 1.01 eV without spin–orbit coupling.", "Within 0.3 eV of their bottom, the conduction bands have minima at the zone-boundary point k = (0, 1, 0) (one valley). Here k is in the reciprocal axes of the conventional cell. Valleys with a barrier of under 15 meV between them count as one. Where two bands cross, the interpolation can make the crossing look like a valley.", "The sums count the calculated bands' states within 1.2 eV of the band edges, with BoltzTraP2's limit on the Fermi function's argument (fd._FD_XMAX) set to 60. For the second set, our script finds the mean squared velocity at each energy in bins of 0.005 meV, on up to eight randomly shifted k-meshes.", "BoltzTraP2 interpolated the bands from 332 k-points that symmetry leaves distinct, and misses further points near the edges by about 1 meV. The crystal's lattice planes lie up to 10.9 Å apart, so each k-point near a band edge was put on a line of 12 across the zone, at right angles to those planes. As a check, the sums were repeated with lines of half as many, and with a Fourier series that is smoother from one line to the next, each time with other random shifts. That changes the given tables of Seebeck coefficients and conductivities by 4% or less, with a coefficient's size taken as at least 86 μV/K and at most 500.", "The undoped values hang on the gap, and the coefficient above all on the assumption that electrons and holes have the same relaxation time. At 600 and 900 K the two sets disagree even in its sign, so the bands alone don't settle it. At 600 K they hold only for a perfect crystal, since a real one's defects can outnumber so few carriers. At 300 K so few carriers cross the gap that they aren't given."]}, "run_times": {"this_property": ["r²SCAN single point, 2 runs (12 atoms): 19 s (48 k-points) and 20 s (144 k-points) on 4 vCPUs (AMD EPYC).", "r²SCAN single point with band energies, 2 runs (12 atoms, 48 k-points): 12 s (bands at 8 k-points) and 22 s (bands at 52 k-points) on 4 vCPUs (AMD EPYC).", "r²SCAN+SOC single point with band energies, 3 runs (12 atoms, 48 k-points): from 32 s (bands at 68 k-points) to 2.5 min (bands at 113 k-points) on 16 vCPUs, summing to 3.8 min.", "r²SCAN+SOC single point with band energies (12 atoms, 48 k-points, bands at 147 k-points): 1.9 min on 16 vCPUs (Intel Xeon).", "BoltzTraP2, band interpolation and Boltzmann transport, 3 runs (12 atoms, 6 bands): from 8 s to 11 s (both of those: 332 irreducible k-points) on 4 vCPUs (AMD EPYC), summing to 28 s.", "BoltzTraP2, band interpolation and search for valleys (12 atoms, 6 bands, 191 irreducible k-points): 3 s on 4 vCPUs (AMD EPYC).", "Together these used 98 vCPU-minutes."]}}